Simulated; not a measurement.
{"film": "amorphous InGaZnO₄ (cooled at 3 K/ps)", "defect": "one added H", "series": "Added H atoms in amorphous InGaZnO₄ (cooled at 3 K/ps), from site to site", "method": "Plane-wave PAW DFT in our DFT code, at the one k-point (¼, ¼, ¼) and at the film's own fixed lattice. r²SCAN found the structures, with the middle of a smooth cutoff at 330 eV in the searches and then at 540 eV. HSE06, DD-PBE0 and HISS are single points at those structures, at 510 eV. DD-PBE0 has 1/ε∞ = 0.275 of exact exchange, by the film's calculated ε∞, and HISS is a double range-separated hybrid. An even number of electrons was relaxed without spin, and then tested for a lower magnetic state in r²SCAN, but in the hybrids only at saddles with a narrow gap. \"HSE06, relaxed\" is no single point, but has each structure converged again in HSE06. At each charge DFT relaxed starting structures about the site, and for a full shell that stayed there a learned potential proposed more. The lowest form at the site was taken, which needn't be the lowest in the cell. Where hops were searched, it then settled, step by step, into any lower minimum that it reaches with its electrons kept, either over less than 0.2 eV or, if that minimum is no hop away, by a way no higher than its lowest hop. Values are for the settled form unless they say otherwise. H was searched throughout one sphere, of radius 3.5 Å about an O, so its forms lie at different places. At +1 it's a hydroxyl. At −1 it was searched as H⁻ on metal, and separately as a hydroxyl beside two electrons that metals trap within 4.2 Å of the H, and a level takes the lower of those in each method unless it says otherwise. That second search mostly began by drawing two metals together as the O between them made way. It had no learned potential, hops or settling, so how fast its form arises is unknown, and charge 0 wasn't started from it. A hop moves an O or H by over 1.5 Å to another site, or changes what an H is bonded to. It keeps any trapped electrons at every minimum and saddle on its way, and in r²SCAN has a barrier back of at least 0.15 eV. Its barrier is r²SCAN's highest saddle over the start, with no zero-point energy or correction for images. Where it has several, those within 0.1 eV of that one were tested too, and some lower ones, as where its prefactor is large. Its rate adds the waiting time over any of them that lengthens the wait by a quarter or more in some method. An untested one may still be the slowest. A rate is along that one way, and counts no time in any minimum but the start. A hop's end may fall further. A single hop may be undone, so these aren't the activation energies of diffusion. Climbing-image nudged elastic bands (NEBs) ran towards the likeliest neighbouring minima. A saddle was sought at each hump, and any that converged was relaxed down both sides, until saddles, or NEBs with no hump, joined the two ends, or a few rounds had run. The lowest hops found are given, with each sort of end in turn. Rates are from harmonic transition-state theory with quantum modes and no thermal expansion, times Skodje and Truhlar's tunnelling factor for a parabolic barrier. A prefactor is one saddle's rate divided by exp(−barrier/kT), so it includes the zero-point energy, which the barrier leaves out. Every method's rate has r²SCAN's prefactor, in which any other mode within 15 cm⁻¹ of zero counts as 15. The modes are the whole cell's, at the lower cutoff. Structures and charges are r²SCAN's. In, Ga and Zn count as bonded to O within 2.65, 2.35 and 2.5 Å, and to H within 2.45, 2.2 and 2.25. A bond to O is broken or made if it passes that by 0.15 Å on both sides. Coordinates are in Å from the O, the vacant site, the H or the middle of two H.", "film's_making": "The film is modelled by 8 cubic, periodic and stoichiometric cells of 168 atoms, with no surface and no hydrogen of their own. A learned potential cooled each from a melt, at 3 K/ps from 1,900 to 700 K, at no pressure. r²SCAN relaxed the cells to zero pressure, though a cube keeps a shear stress of about 1 GPa, and aged them: it put a vacancy (neutral, and +2) or a proton at each O, or a hydride beside each metal atom, relaxed, undid that and relaxed again, and kept any form that was over 0.04 eV lower with no O–O or metal–metal bond. A wider search can still find lower ones. A sputtered or ALD film isn't made so, and its structure may differ.", "known_errors": "At 34 sites r²SCAN's search was repeated with twice the effort and another seed. Of their 50 lowest barriers, 37 stayed within 0.05 eV. The rest moved by a median of 24%, and three several-fold, mostly as the defect began in another form. At the full cutoff and with opposite finite differences, 12 hops' r²SCAN prefactors moved by 0.08 of a decade (root mean square; 20%), but the harmonic approximation itself wasn't tested. Converged again in cells eight times as large, in r²SCAN at the lower cutoff, 61 barriers moved by 0.10 eV (root mean square; 12% of their mean), and most where the defect rearranges the film widely. Nine more had saddles whose filled level lay over r²SCAN's conduction edge or within 0.3 eV of it, and at least four of those ionised. Even with their electrons kept at the defect, the nine fell by 25% on average (17% in HSE06 at those structures), and two by over 75%. At the same structures, 31 r²SCAN barriers differed in VASP by 0.05 eV (root mean square; 6%). Against the RPA at the same structures, 36 barriers of defects with H were on average 12% lower in r²SCAN, and 7 to 8% in HSE06 and DD-PBE0, while HISS's scattered by 12%. For 24 of bare vacancies, the root mean square difference was 5% in HSE06 and DD-PBE0, 10% in r²SCAN and 14% in HISS. ", "lab_check": "We found no measurement of single hops in a film, or of H⁻'s, so only H⁺'s long-range diffusion was tested. For H⁺ in crystalline In₂O₃, HSE06's diffusivity at 450 °C was 6 times the measured one, within our bar of 30 times, but its activation energy was 44% (0.21 eV) too high, which misses our bar of 25%. In amorphous InGaZnO₄, HSE06's diffusivity (a geometric mean of eight cells) was off from four measured ones by a factor of 12 (from the logarithms' root mean square), within the bar of 30, being about 12 times too low at 100 °C and 19 times too high at 400. Its activation energy was 54% (0.44 eV) over the slope through those four, which misses the bar of 25%, and the other methods' were 46 to 68% over. The search was widened after the first comparison, in which HSE06 had a factor of 14 and 61%. The four are from one study, by way of a later paper's figure, of films rich in H whose ratio we took to be 1:1:1, and don't lie on one line: deuterium's slope up to 200 °C is 0.89 eV, and H's from 300 °C is 1.29. In crystalline ZnO, where we set no bar as measured slopes disagree, HSE06's diffusivity at 300 °C was about 85 times two measured ones, which traps may lower. Models of films' anneals and transistors' drift that were built on like calculations have missed their tests against measurements.", "cell": {"atoms": "In24 Ga24 Zn24 O96", "side_Å": 12.76, "film's_density_g/cm³": 5.88}, "site": "cell 4, site 108, an O that was chosen at random, apart from its cell's others", "charges": [{"charge": "+1", "start": {"hydrogen_is": "a hydroxyl", "hydrogen": [{"nearest_O_Å": 0.989, "next_O_Å": 1.73, "between_those_O_Å": 2.69, "nearest_O's_metals": "Ga at 1.87 Å (4 O), Zn at 2.00 Å (4 O)", "Bader_charge_e": 0.61}]}, "search": "20 relaxations at neighbouring places, 36 NEBs and 42 saddles", "hops": [{"hop": "the proton moves to another O", "saddles_on_the_way": 3, "at_the_highest": "a rearrangement on the way", "H_moves_Å": [0.81], "film's_change": {"furthest_move": "Ga by 1.14 Å", "move_over_0.5_Å": "2 Ga and 2 Zn", "bonds_broken": "1 In–O, 1 Ga–O and 2 Zn–O", "bonds_made": "2 Ga–O and 2 Zn–O"}, "saddle": {"its_unstable_mode_moves_most": "Ga", "hydrogen": [{"nearest_O_Å": 0.984, "next_O_Å": 1.91, "between_those_O_Å": 2.81, "nearest_O's_metals": "Zn at 2.01 Å (4 O), Zn at 2.03 Å (4 O), Ga at 2.31 Å (4 O)", "Bader_charge_e": 0.6}], "moving_O's_metals": "Ga at 1.86 Å (4 O), Ga at 1.91 Å (4 O), In at 2.42 Å (6 O)", "atoms_within_3.5_Å_of_the_moving_O_xyz": "O 0.00 0.00 0.00; Ga 1.44 -1.12 0.36; Ga -1.49 0.20 1.16; In -1.60 -0.05 -1.81; Ga 1.67 1.79 0.14; O -2.27 1.20 -0.18; O 2.76 0.22 -0.15; O 1.08 -2.60 -0.63; O 1.49 1.91 -1.64; O 1.57 -1.25 2.19; O -1.95 -2.01 -1.04; O 1.39 1.95 1.86; O -1.03 0.38 2.90; O -2.96 -1.00 1.39; O -0.21 -0.88 -3.38", "imaginary_wavenumber_cm⁻¹": 110}, "end": {"hydrogen_is": "a hydroxyl", "hydrogen": [{"nearest_O_Å": 0.971, "next_O_Å": 2.01, "between_those_O_Å": 2.88, "nearest_O's_metals": "Zn at 1.91 Å (4 O), Zn at 1.92 Å (4 O)", "Bader_charge_e": 0.6}]}, "end_over_the_start_eV": {"r²SCAN": 0.06, "HSE06": 0.05, "DD-PBE0": 0.04, "HISS": 0.02, "HSE06, relaxed": 0.05}, "barrier_eV": {"r²SCAN": 0.41, "HSE06": 0.47, "DD-PBE0": 0.48, "HISS": 0.51, "HSE06, relaxed": 0.47}, "barrier's_range_across_methods": {"eV": 0.1, "percent_of_their_mean": 21}, "zero-point_change_eV": 0.0, "rates": {"100 °C": {"prefactor_THz": 4.7, "log10_of_the_rate_per_second": {"r²SCAN": 7.1, "HSE06": 6.3, "DD-PBE0": 6.2, "HISS": 5.7, "HSE06, relaxed": 6.3}, "range_in_decades": 1.4, "H's_rate_over_D's": 1.0}, "250 °C": {"prefactor_THz": 4.9, "log10_of_the_rate_per_second": {"r²SCAN": 8.7, "HSE06": 8.1, "DD-PBE0": 8.1, "HISS": 7.7, "HSE06, relaxed": 8.1}, "range_in_decades": 1.0, "H's_rate_over_D's": 1.0}, "400 °C": {"prefactor_THz": 5.1, "log10_of_the_rate_per_second": {"r²SCAN": 9.6, "HSE06": 9.2, "DD-PBE0": 9.1, "HISS": 8.9, "HSE06, relaxed": 9.2}, "range_in_decades": 0.7, "H's_rate_over_D's": 1.0}}}, {"hop": "the proton moves to another O", "saddles_on_the_way": 2, "H_moves_Å": [3.06], "film's_change": {"furthest_move": "Zn by 0.81 Å", "move_over_0.5_Å": "2 Zn", "bonds_broken": "1 Ga–O and 2 Zn–O", "bonds_made": "2 Zn–O"}, "saddle": {"its_unstable_mode_moves_most": "H", "hydrogen": [{"nearest_O_Å": 1.221, "next_O_Å": 1.27, "between_those_O_Å": 2.49, "nearest_O's_metals": "Zn at 1.97 Å (4 O), In at 2.12 Å (5 O)", "Bader_charge_e": 0.61}], "atoms_within_3.5_Å_of_the_moving_H_xyz": "H 0.00 0.00 0.00; O 1.11 0.50 -0.12; O -1.11 -0.58 0.20; Zn 0.78 -2.15 0.19; O -0.23 1.38 -2.07; O 0.57 -1.74 -1.70; In 0.45 2.51 -0.30; Zn 2.10 0.13 1.54; Ga -1.85 -0.19 1.84; Ga 0.95 -0.06 -2.49; O 1.49 -1.67 1.91; Zn -1.84 -2.23 -0.69; O -0.61 0.23 3.14; O -0.89 2.91 1.20; Zn -2.17 1.06 -2.34", "imaginary_wavenumber_cm⁻¹": 1041}, "end": {"hydrogen_is": "a hydroxyl", "hydrogen": [{"nearest_O_Å": 0.971, "next_O_Å": 2.19, "between_those_O_Å": 2.59, "nearest_O's_metals": "Zn at 2.03 Å (4 O), In at 2.15 Å (5 O), In at 2.38 Å (6 O)", "Bader_charge_e": 0.57}]}, "end_over_the_start_eV": {"r²SCAN": 0.66, "HSE06": 0.66, "DD-PBE0": 0.65, "HISS": 0.55, "HSE06, relaxed": 0.66}, "barrier_eV": {"r²SCAN": 0.93, "HSE06": 0.97, "DD-PBE0": 0.98, "HISS": 1.02, "HSE06, relaxed": 0.97}, "barrier's_range_across_methods": {"eV": 0.08, "percent_of_their_mean": 9}, "zero-point_change_eV": -0.13, "rates": {"100 °C": {"prefactor_THz": 3600.0, "log10_of_the_rate_per_second": {"r²SCAN": 3.0, "HSE06": 2.5, "DD-PBE0": 2.3, "HISS": 1.8, "HSE06, relaxed": 2.5}, "range_in_decades": 1.1, "H's_rate_over_D's": 5.0}, "250 °C": {"prefactor_THz": 970.0, "log10_of_the_rate_per_second": {"r²SCAN": 6.0, "HSE06": 5.7, "DD-PBE0": 5.5, "HISS": 5.2, "HSE06, relaxed": 5.7}, "range_in_decades": 0.8, "H's_rate_over_D's": 3.1}, "400 °C": {"prefactor_THz": 510.0, "log10_of_the_rate_per_second": {"r²SCAN": 7.7, "HSE06": 7.5, "DD-PBE0": 7.4, "HISS": 7.1, "HSE06, relaxed": 7.5}, "range_in_decades": 0.6, "H's_rate_over_D's": 2.4}}}, {"hop": "the proton moves to another O", "saddles_on_the_way": 4, "at_the_highest": "a rearrangement on the way", "H_moves_Å": [2.89], "film's_change": {"furthest_move": "Zn by 1.15 Å", "move_over_0.5_Å": "3 Zn", "bonds_broken": "3 Zn–O", "bonds_made": "3 Zn–O"}, "saddle": {"its_unstable_mode_moves_most": "Zn", "hydrogen": [{"nearest_O_Å": 1.007, "next_O_Å": 1.65, "between_those_O_Å": 2.59, "nearest_O's_metals": "Ga at 2.01 Å (5 O), Ga at 2.01 Å (5 O), Zn at 2.20 Å (5 O)", "Bader_charge_e": 0.62}], "atoms_within_3.5_Å_of_the_moving_H_xyz": "H 0.00 0.00 0.00; O 0.83 -0.36 -0.44; O -0.92 0.34 1.33; Zn 0.94 -1.01 1.66; Ga 1.39 1.39 -1.26; Zn -1.82 -1.29 0.74; Ga 0.76 -2.07 -1.50; O -1.02 -2.45 -0.67; O 0.02 2.65 -0.83; O 2.01 2.03 0.64; O -2.12 0.45 -1.99; O -0.43 -2.37 1.93; Zn -1.89 2.30 -1.15; O 0.71 0.88 -2.99; Ga -0.79 -0.16 -3.11; Ga -1.56 0.98 2.93", "imaginary_wavenumber_cm⁻¹": 70}, "end": {"hydrogen_is": "a hydroxyl", "hydrogen": [{"nearest_O_Å": 0.976, "next_O_Å": 2.2, "between_those_O_Å": 3.1, "nearest_O's_metals": "Ga at 2.03 Å (5 O), Ga at 2.06 Å (5 O), Zn at 2.07 Å (4 O)", "Bader_charge_e": 0.57}]}, "end_over_the_start_eV": {"r²SCAN": 0.76, "HSE06": 0.78, "DD-PBE0": 0.76, "HISS": 0.7, "HSE06, relaxed": 0.78}, "barrier_eV": {"r²SCAN": 0.94, "HSE06": 0.95, "DD-PBE0": 0.95, "HISS": 0.97, "HSE06, relaxed": 0.95}, "barrier's_range_across_methods": {"eV": 0.02, "percent_of_their_mean": 3}, "zero-point_change_eV": 0.0, "other_saddles_that_slow_it": [{"over_r²SCAN's_highest_eV": {"r²SCAN": -0.09, "HSE06": -0.08, "DD-PBE0": -0.09, "HISS": -0.15}, "imaginary_wavenumber_cm⁻¹": 66, "zero-point_change_eV": 0.06, "prefactor_THz": {"100 °C": 0.19, "250 °C": 0.26, "400 °C": 0.31}}], "rates": {"100 °C": {"prefactor_THz": 3.5, "log10_of_the_rate_per_second": {"r²SCAN": -0.5, "HSE06": -0.7, "DD-PBE0": -0.6, "HISS": -0.6, "HSE06, relaxed": -0.7}, "range_in_decades": 0.1, "H's_rate_over_D's": 1.0}, "250 °C": {"prefactor_THz": 3.4, "log10_of_the_rate_per_second": {"r²SCAN": 3.0, "HSE06": 2.9, "DD-PBE0": 2.9, "HISS": 3.0, "HSE06, relaxed": 2.9}, "range_in_decades": 0.2, "H's_rate_over_D's": 1.0}, "400 °C": {"prefactor_THz": 3.3, "log10_of_the_rate_per_second": {"r²SCAN": 4.9, "HSE06": 4.9, "DD-PBE0": 4.9, "HISS": 5.0, "HSE06, relaxed": 4.9}, "range_in_decades": 0.2, "H's_rate_over_D's": 1.0}}, "notes": ["Its rates, and H's over D's (in r²SCAN), count the other saddle given too, while the barrier and the prefactor beside them are those of r²SCAN's highest alone. A height over it is from single points at both saddles, as the search left them, with spin tested only at a narrow gap. Relaxed HSE06 takes HSE06's."]}]}, {"charge": "−1", "start": {"hydrogen_is": "H on metal", "hydrogen": [{"nearest_O_Å": 2.478, "its_metals": "Zn at 1.61 Å (3 O), Zn at 1.92 Å (4 O)", "Bader_charge_e": -0.45}]}, "search": "22 relaxations at neighbouring places, 11 NEBs and 18 saddles", "ionising": "It can give electrons to the conduction band, as it becomes a hydroxyl. In r²SCAN the lowest such way found has its top 1.01 eV over the start. That is only an upper bound, and has no rate, since the band lies well over its true edge at this k-point.", "hops": [{"hop": "H moves among the metals", "saddles_on_the_way": 1, "H_moves_Å": [1.92], "film's_change": {"furthest_move": "O by 1.20 Å", "move_over_0.5_Å": "1 O, 1 In and 1 Zn", "bonds_broken": "1 In–O and 1 Zn–O", "bonds_made": "1 In–O and 1 Zn–O"}, "saddle": {"its_unstable_mode_moves_most": "H", "hydrogen": [{"nearest_O_Å": 2.218, "its_metals": "Zn at 1.55 Å (3 O), Zn at 2.14 Å (4 O)", "Bader_charge_e": -0.39}], "atoms_within_3.5_Å_of_the_moving_H_xyz": "H 0.00 0.00 0.00; Zn 0.03 0.14 -1.54; Zn 0.89 -0.67 1.83; O -0.34 0.87 2.01; O 2.17 -1.11 0.41; Zn -2.15 0.50 1.34; Zn 2.47 0.79 -0.31; O -1.92 0.19 -1.81; O 1.24 2.37 -0.26; Ga 0.44 2.48 1.38; O 1.07 -1.20 -2.40; In 1.30 -2.64 -0.87; O -2.85 -1.25 0.66; O -0.78 -3.06 -0.64; O -0.13 -2.26 2.31", "imaginary_wavenumber_cm⁻¹": 130}, "end": {"hydrogen_is": "H on metal", "hydrogen": [{"nearest_O_Å": 2.249, "its_metals": "Zn at 1.53 Å (3 O), Zn at 1.89 Å (4 O)", "Bader_charge_e": -0.38}]}, "end_over_the_start_eV": {"r²SCAN": 0.21, "HSE06": 0.28, "DD-PBE0": 0.29, "HISS": 0.33, "HSE06, relaxed": 0.27}, "barrier_eV": {"r²SCAN": 0.5, "HSE06": 0.57, "DD-PBE0": 0.58, "HISS": 0.62, "HSE06, relaxed": 0.58}, "barrier's_range_across_methods": {"eV": 0.12, "percent_of_their_mean": 21}, "zero-point_change_eV": -0.02, "rates": {"100 °C": {"prefactor_THz": 17.0, "log10_of_the_rate_per_second": {"r²SCAN": 6.5, "HSE06": 5.5, "DD-PBE0": 5.4, "HISS": 4.8, "HSE06, relaxed": 5.4}, "range_in_decades": 1.6, "H's_rate_over_D's": 1.1}, "250 °C": {"prefactor_THz": 17.0, "log10_of_the_rate_per_second": {"r²SCAN": 8.4, "HSE06": 7.7, "DD-PBE0": 7.6, "HISS": 7.2, "HSE06, relaxed": 7.7}, "range_in_decades": 1.2, "H's_rate_over_D's": 1.1}, "400 °C": {"prefactor_THz": 16.0, "log10_of_the_rate_per_second": {"r²SCAN": 9.4, "HSE06": 8.9, "DD-PBE0": 8.9, "HISS": 8.5, "HSE06, relaxed": 8.9}, "range_in_decades": 0.9, "H's_rate_over_D's": 1.1}}}]}], "note_on_the_runs": "A run of rough relaxations has up to four, with the time of all and the steps of the longest.", "run_times": ["rough r²SCAN relaxations of a search, in our DFT code, 11 runs (169 atoms): 152 to 446 s each on 8 vCPUs (AMD EPYC).", "rough r²SCAN bands, with their saddles and descents, in our DFT code, 47 runs (169 atoms): 146 to 2,056 s each on 8 vCPUs (AMD EPYC).", "r²SCAN saddle search and single point, in our DFT code, 5 runs (169 atoms): 249 to 486 s each on 8 vCPUs (AMD EPYC, Intel Xeon).", "single points in HSE06, DD-PBE0, HISS, with the search for lower states, in our DFT code, 8 runs (169 atoms): 37 to 50 s each on one H200.", "HSE06 saddle search and single point, in our DFT code, 4 runs (169 atoms): 26 to 33 s each on one H200.", "r²SCAN relaxation and single point, in our DFT code, 4 runs (169 atoms): 246 to 282 s each on 8 vCPUs (AMD EPYC).", "HSE06 relaxation and single point, in our DFT code, 4 runs (169 atoms): 22 to 41 s each on one H200.", "the whole cell's rough r²SCAN force constants, by finite differences, in our DFT code, 6 runs (169 atoms): 165 to 215 s each on one H200.", "the whole cell's rough r²SCAN force constants, by finite differences, in our DFT code, 2 runs (169 atoms): 197 to 222 s each on one H100.", "single points in r²SCAN, HSE06, DD-PBE0, HISS, with the search for lower states, in our DFT code, 4 runs (169 atoms): 41 to 54 s each on one H100."]}